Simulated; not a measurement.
{"formula": "Cu3NbS4", "space_group": "P-43m", "property": "point defect", "of": {"defect": "interstitial S"}, "method": {"name": "HSE06 supercell at one k-point, with the atoms held where r²SCAN left them after a search in PBEsol, and corrected for its size", "program": "VASP 6.6.1, with our DFT code for the band gap and the permittivities, and pydefect 0.10.1 for the correction", "known_error": "This sort of defect wasn't checked systematically, but donors' levels deeper than 0.1 eV were 0.3 eV from measured ones on average, and anion vacancies' 0.5 eV."}, "notes": ["Each charge's spin was chosen in PBEsol, at a k-point that splits degenerate levels, so a higher one may be the true one. Only its likeliest places were calculated, so a lower one may have been missed. Only the nearest neighbours are listed, so longer bonds may be left out.", "The remaining notes are on the crystal's structure and ground state.", "r²SCAN puts Cu's and Ag's filled d levels too high, so such a compound's gap is typically 0.6 to 1.1 eV too narrow, and can close."], "caution": "Some of these results are doubtful; see the notes after them.", "values": {"host_band_gap_eV": 2.63, "stable_charges": [1, 0, -1], "transition_levels": [{"charges": "+1/0", "above_valence_band_eV": 0.37, "below_conduction_band_eV": 2.26}, {"charges": "0/-1", "above_valence_band_eV": 2.53, "below_conduction_band_eV": 0.09}]}, "structure": {"cell": {"a": 5.485}, "sites": [["Cu", "3c", 0, 0.5, 0.5], ["Nb", "1b", 0.5, 0.5, 0.5], ["S", "4e", 0.2568, 0.2568, 0.2568]], "relaxed_in": "r²SCAN", "starting_structure": "a measured one from the Crystallography Open Database"}, "ground_state": {"method": "r²SCAN", "program": "our DFT code", "energy_above_hull_meV_per_atom": 0, "magnetic_order": "none"}, "notes_on_the_results": {"notes": ["Charges from +4 to −2 were calculated, in a supercell of 48 atoms whose images lie 9.5 Å apart. There, at one mean-value k-point, away from Γ, VASP relaxed 24 defect structures with PBEsol, and then, with r²SCAN, the best at each charge that the defect held. A relaxation stops, often at its first step in the second functional, once it is predicted to gain under 4 meV more in the first or 8 meV in the second, and that gain is counted. One that runs out of steps may have up to 50 meV left. The size correction (after Kumagai and Oba) uses a static permittivity of 6.4.", "VASP then ran HSE06 on four of the defect's structures and on the perfect cell, with the atoms held. Those are the states that were stable in r²SCAN or might become so, and the hybrid hasn't tested any other charge. The valence-band top is the perfect cell's highest level, moved by r²SCAN's step from its k-point to the true top, and the gap of 2.6 eV is HSE06's by our DFT code.", "As the Fermi level rises through the gap, the defect's charge goes from +1 to 0, then −1. (+1/0) lies 0.37 eV above the valence-band top and 2.26 eV below the conduction-band bottom. (0/−1) lies 2.53 eV above the valence-band top and 0.09 eV below the conduction-band bottom.", "Counting from the valence-band top, the study from r²SCAN's energies, in the same gap, has (+1/0) at 0.65 eV.", "At a charge of −1, with one unpaired electron and 78% of the atoms' spin on one Nb, it has 1 S at 2.09 Å and 1 Cu at 2.26 Å, and one S atom has moved 1.0 Å away from it. At a charge of 0, it has 1 S at 2.09 Å, 1 Cu at 2.25 Å and 1 Nb at 2.54 Å, and one S atom has moved 1.1 Å away from it. At a charge of +1, with one unpaired electron and 57% of the atoms' spin on two S and one Cu, it has 1 S at 2.08 Å and 2 Cu at 2.25 to 2.52 Å, and one S atom has moved 1.1 Å away from it.", "At a charge of +1, HSE06 leaves a force of 0.7 eV/Å, net of any in the perfect cell, on an atom, so that state might gain up to some tenths of an eV by relaxing.", "The level (0/−1) lies so near the conduction-band bottom that the charge −1 may not be stable. HSE06 often makes so wide a gap too narrow, by a few tenths of an eV or, in the widest, by over 2 eV, so levels may lie further from one edge or both than is given, and one just inside the true gap may be missed."]}, "run_times": {"this_property": ["Our DFT code, r²SCAN single point (8 atoms, 54 k-points): 7 s on 4 vCPUs (AMD EPYC).", "Our DFT code, HSE06 single point with band energies (8 atoms, 54 k-points, bands at 5 k-points): 41 s on 16 vCPUs (AMD EPYC).", "Our DFT code, r²SCAN single point with band energies (8 atoms, 108 k-points, bands at 4 k-points): 8 s on 4 vCPUs (AMD EPYC).", "Our DFT code, r²SCAN DFPT Γ-point phonons, permittivity and Born charges with their ground state (8 atoms, 5×5×5 k-mesh, further k-points of its own for the field's response): 19 s on 16 vCPUs (AMD EPYC).", "pydefect, finite-size charge corrections, 27 runs: 2 to 4 s each on 4 vCPUs, summing to 76 s.", "Its runs, timed or not, include those on the perfect crystal, and the semilocal search for the defect's structures."]}}